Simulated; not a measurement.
{"formula": "TaNi3", "space_group": "I4/mmm", "property": "relaxed structure and formation energy", "method": {"name": "r²SCAN", "program": "dft", "known_error": "On alloys and other crystals with few anions or none in our tests, it missed measured formation enthalpies by 0.05 eV per atom and volumes by 1.5% on average."}, "notes": ["A learned potential took the relaxation's first steps, and DFT finished it. No distortion of lower symmetry was looked for, except any that an order of spins or orbitals brings, so the crystal may be unstable against one.", "The values with spin–orbit coupling rest on a further run, with no atom moved. All the others leave it out.", "The hull is built from a list of measured and predicted phases of these elements, in the same method. Most of those were relaxed by a learned potential and then loosely by DFT, which in a few left the potential's cell as it was.", "In our tests the cohesive energies of 22 transition metals missed by 0.4 eV per atom on average, and a compound carries its elements' errors in proportion.", "The states at the Fermi level are averaged over about 0.1 eV.", "A label such as Ni1 counts that element's sites, in the structure's order.", "The formation energy is relative to bcc Ta and ferromagnetic fcc Ni."], "caution": "Some of these results are doubtful; see the notes after them.", "structure": {"cell": {"a": 3.599, "c": 7.416}, "sites": [["Ta", "2a", 0, 0, 0], ["Ni", "2b", 0, 0, 0.5], ["Ni", "4d", 0, 0.5, 0.25]], "relaxed_in": "r²SCAN", "before_relaxation": {"source": "a measured one from the Crystallography Open Database", "space_group": "I4/mmm", "cell": {"a": 3.627, "c": 7.455}, "sites": [["Ta", "2a", 0, 0, 0], ["Ni", "2b", 0, 0, 0.5], ["Ni", "4d", 0, 0.5, 0.25]]}}, "values": {"formation_energy_eV_per_atom": -0.341, "energy_above_hull_meV_per_atom": 0, "cohesive_energy_eV_per_atom": 5.82, "band_gap_eV": 0.0, "states_at_fermi_level_per_eV_per_atom": 0.36, "unenhanced_sommerfeld_coefficient_mJ_per_K2_per_mol_of_atoms": 0.86, "density_g_per_cm3": 12.35, "volume_Å3_per_atom": 12.0, "magnetic_order": "none", "formation_energy_with_spin_orbit_eV_per_atom": -0.346, "band_gap_with_spin_orbit_eV": 0.0, "states_at_fermi_level_with_spin_orbit_per_eV_per_atom": 0.37, "dimensions_of_bonding": 3, "is_polar": false, "nearest_neighbours_Å": {"Ni–Ni": 2.54, "Ta–Ni": 2.54}, "neighbours": {"Ta": "12 Ni (4 at 2.54 and 8 at 2.58 Å) [cuboctahedron]", "Ni1": "4 Ta at 2.54 Å and 8 Ni at 2.58 Å [cuboctahedron]", "Ni2": "8 Ni (4 at 2.54 and 4 at 2.58 Å) and 4 Ta at 2.58 Å [cuboctahedron]"}, "shortest_distances_of_other_pairs_Å": {"Ta–Ta": 3.6}, "lowest_mixture_of_other_formulas": [{"formula": "Ta3Ni7", "space_group": "P-1", "share_of_atoms": 0.625, "formation_energy_eV_per_atom": -0.309, "structure_is_from": "OQMD"}, {"formula": "TaNi5", "space_group": "Cmmm", "share_of_atoms": 0.375, "formation_energy_eV_per_atom": -0.2, "structure_is_from": "Alexandria"}], "energy_above_that_mixture_meV_per_atom": -73}, "measured": ["Measured at an unlisted temperature: a = 3.627 Å and c = 7.455 Å (Monatshefte für Chemie 95, 982, 1964; COD 1522612). The relaxed volume is 2.0% smaller.", "Measured: volume 12.26 Å³/atom (diffraction)."], "notes_on_the_results": {"notes": ["Another structure of this formula, one from the Materials Project in space group P2_1/m, lies 2 meV per atom above the crystal, which counts as a tie, and has nearly the same volume.", "The relaxed crystal is itself among the listed phases, one from the Materials Project, and the Materials Project or the COD lists a sample in its space group.", "No lower state came from starting with parallel spins."]}, "run_times": {"relaxation_and_ground_state": ["r²SCAN single point, 4 runs (4 atoms): from 4 s (800 k-points, light settings) to 17 s (800 k-points, spin-polarised, light settings) on 4 vCPUs, summing to 41 s.", "r²SCAN relaxation (4 atoms, 800 k-points, 5 steps): 14 s on 4 vCPUs (AMD EPYC).", "r²SCAN relaxation (4 atoms, 4,500 k-points, 6 steps): 24 s on 16 vCPUs (AMD EPYC).", "r²SCAN single point with band energies (4 atoms, 972 k-points, bands at 392 k-points): 21 s on 4 vCPUs (Intel Xeon Platinum 8488C).", "r²SCAN single point with density of states (4 atoms, 3,456 k-points): 17 s on 4 vCPUs (Intel Xeon 6975P-C).", "r²SCAN+SOC single point with density of states (4 atoms, 3,456 k-points): 30 s on 16 vCPUs (AMD EPYC).", "Together these used 21 vCPU-minutes."]}}